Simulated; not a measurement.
{"formula": "ScHf3Fe8", "space_group": "R3m", "property": "Bader charges", "method": {"name": "r²SCAN, with Bader's analysis of the density", "program": "our DFT code", "known_error": "In our tests on over 100 crystals, our DFT code's and VASP's mean charges of an element differed by 0.01 e in the median, and by about 0.3 e at most, in perchlorates, where our DFT code's match a calculation with all the electrons."}, "notes": ["Sites are numbered by element in the order of the structure's list, and are given only where an element's atoms differ by 0.05 e or more.", "A Bader charge is not an oxidation state: in a salt it's usually smaller, and in an alloy it also counts how the atoms share the space.", "Our own script averages the atoms' charges, and gives any maximum of the density on a bond between two like atoms of a non-metal or metalloid to those atoms.", "Electrons between the atoms, as in an electride, count as an atom's unless the density has a maximum there.", "The values leave out spin–orbit coupling.", "The remaining notes are on the crystal's structure and ground state.", "r²SCAN can give a metal moments that are too large, or that the real one lacks, and can choose the wrong order."], "structure": {"cell": {"a": 4.973, "c": 24.357}, "sites": [["Sc", "3a", 0, 0, 0], ["Hf", "3a", 0, 0, 0.1244], ["Hf", "3a", 0, 0, 0.5002], ["Hf", "3a", 0, 0, 0.6258], ["Fe", "3a", 0, 0, 0.3127], ["Fe", "3a", 0, 0, 0.8126], ["Fe", "9b", 0.1663, 0.8337, 0.3963], ["Fe", "9b", 0.1669, 0.8331, 0.8957]], "relaxed_in": "r²SCAN", "starting_structure": "a calculated one from the Alexandria database"}, "values": {"mean_charges_e": {"Sc": 1.45, "Hf": 1.28, "Fe": -0.66}, "charges_of_unlike_sites_e": {"Hf1": 1.29, "Hf2": 1.3, "Hf3": 1.25}, "mean_basin_volumes_Å3": {"Sc": 10.6, "Hf": 14.7, "Fe": 14.9}}, "ground_state": {"method": "r²SCAN", "program": "our DFT code", "energy_above_hull_meV_per_atom": 0, "magnetic_order": "ferrimagnetic"}, "run_times": {"this_property": ["Our DFT code, r²SCAN single point with Bader charges (12 atoms, 500 k-points, spin-polarised): 41 s on 16 vCPUs (AMD EPYC)."]}}